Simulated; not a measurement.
{"formula": "NaCo2Mo2O10H3", "space_group": "C2/m", "property": "refractive index and optical absorption", "method": {"name": "r²SCAN+U by independent particles, moved to HSE06's gap, without excitons, local fields, phonons or spin–orbit coupling", "program": "dft", "known_error": "We have no test on magnets, and in our tests on 54 other crystals with direct gaps over 1.2 eV, it missed the refractive index measured below the gap by 3% on average."}, "notes": ["In a magnet one shift for all transitions is crude, and those within an ion's own shell, which colour many such crystals, are missing.", "The onsets share the error of HSE06's gap. In our tests on 44 magnetic insulators of 3d metals, HSE06 missed the measured gap, mostly an edge of absorption, by 0.7 eV on average, and was usually too wide.", "The remaining notes are on the crystal's structure and ground state.", "In our tests on oxides, the gap in r²SCAN with a U missed measured ones by 0.5 eV on average, and was about as often too wide as too narrow.", "r²SCAN+U can choose the wrong magnetic order, or give one to a crystal that really has none."], "values": {"refractive_index_at_long_wavelengths": 1.98, "electronic_permittivity": 3.92, "refractive_index_at_589_nm": 2.04, "refractive_index_at_589_nm_by_polarisation": {"along b": 1.99, "at 15° from c": 2.01, "at 40° from a": 2.11}, "birefringence_at_long_wavelengths": 0.103, "birefringence_at_589_nm": 0.114, "abbe_number": 24, "onset_of_direct_absorption_at_1_per_μm_eV": 4.13, "onset_above_band_gap_eV": 0.14, "onset_of_direct_absorption_at_10_per_μm_eV": 4.35, "direct_absorption_at_589_nm_per_μm": 0, "efficiency_of_an_ideal_solar_cell_0.5_μm_thick_by_direct_absorption_percent": 0.0}, "structure": {"cell": {"a": 9.272, "b": 6.355, "c": 7.626, "beta": 115.71}, "sites": [["Na", "2a", 0, 0, 0], ["Co", "4f", 0.25, 0.25, 0.5], ["Mo", "4i", 0.4192, 0, 0.212], ["O", "4i", 0.1453, 0, 0.5812], ["O", "4i", 0.2617, 0, 0.9812], ["O", "4i", 0.3307, 0, 0.3832], ["O", "8j", 0.0398, 0.2742, 0.2409], ["H", "2c", 0, 0, 0.5], ["H", "4i", 0.178, 0, 0.7217]], "relaxed_in": "r²SCAN+U (U = 2.3 eV on Co and 2.7 eV on Mo)", "starting_structure": "a calculated one from the Open Quantum Materials Database"}, "ground_state": {"method": "r²SCAN+U", "program": "dft", "energy_above_hull_meV_per_atom": 0, "magnetic_order": "antiferromagnetic"}, "notes_on_the_results": {"notes": ["Every transition is moved up by 0.80 eV, which makes the least direct gap 4.02 eV, as in HSE06. The band gap in HSE06 is 3.99 eV, and without phonons nothing is absorbed between the two.", "The transition across r²SCAN+U's least direct gap is forbidden or nearly so: its Kane energy 2|p|²/m is under 0.01 eV. The first transition at that point whose mean Kane energy is 1 eV or more lies 2.03 eV higher.", "Some polarisation reaches 1 per μm at 4.09 eV, and at 4.18 eV all of them do, a spread of 0.09 eV. The first polarisation lies at 19° from a and the last nearly perpendicular to the ab plane, 78° apart.", "Up to 11 eV, the mean ε₂, smoothed, has peaks of 2.3 at 4.6 eV, 5.0 at 6.2 eV and 4.7 at 8.3 eV."]}, "run_times": {"this_property": ["HSE06 single point with band energies (36 atoms, 18 k-points, bands at 6 k-points, spin-polarised): 92 s on 16 vCPUs (AMD EPYC).", "r²SCAN+U single point with independent-particle optics, 2 runs (36 atoms, 96 k-points, spin-polarised): 89 s (1 k-point for the optics, 93 empty bands) and 52 min (134 empty bands) on 16 vCPUs (AMD EPYC).", "Together these used 15 vCPU-hours."]}}